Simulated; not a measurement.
{"formula": "SnF2", "space_group": "P2_12_12_1", "property": "infrared spectrum", "method": {"name": "r²SCAN, from the harmonic vibrations at Γ and the Born charges", "program": "dft", "known_error": "In our tests of r²SCAN on 200 measured infrared and Raman lines of 41 crystals, half of the frequencies were within 1.6% and nine in ten within 7%, soft ones worst, but no intensity was compared with a measurement."}, "notes": ["By symmetry, the optical modes are 9A, seen in Raman spectra alone; and 8B1 + 8B2 + 8B3, seen in both Raman and infrared spectra.", "Only a few kinds of bond are examined in naming a mode's motion, so it may also stretch others.", "The lines are at their harmonic, transverse frequencies. Stability away from Γ wasn't calculated. Intensities are areas, averaged over directions and for a mole of the formula as it's written. A relative one has the largest as 100, and is null where symmetry forbids the line. Brackets give the direction of the field that is absorbed. Only the main shares of the kinetic energy are given.", "The values leave out spin–orbit coupling.", "The remaining notes are on the crystal's structure and ground state.", "A real form can lie above another if it is made at high pressure or temperature. DFT can also misrank two forms, as r²SCAN puts rutile above anatase, and hcp Co above bcc.", "The gap of a halide in r²SCAN is typically 25 to 35% too narrow, by our tests."], "structure": {"cell": {"a": 4.943, "b": 5.164, "c": 8.584}, "sites": [["Sn", "4a", 0.2446, -0.0005, 0.3773], ["F", "4a", 0.0437, 0.6252, 0.4698], ["F", "4a", 0.1039, 0.2637, 0.7159]], "relaxed_in": "r²SCAN", "starting_structure": "a calculated one from the Materials Project"}, "values": {"infrared_active_lines": 24, "strongest_line_cm-1": 350, "its_intensity_km_per_mol": 244, "total_intensity_km_per_mol": 1227, "highest_polar_longitudinal_frequency_cm-1": 511, "lines": [{"frequency_cm-1": 37, "symmetry": "A", "relative_intensity": null, "raman_active": true, "kinetic_energy": "Sn 58%, F 42%"}, {"frequency_cm-1": 43, "symmetry": "B1 (∥ c)", "relative_intensity": 5, "raman_active": true, "kinetic_energy": "Sn 62%, F 38%"}, {"frequency_cm-1": 43, "symmetry": "B2 (∥ b)", "relative_intensity": 1, "raman_active": true, "kinetic_energy": "F 88%"}, {"frequency_cm-1": 46, "symmetry": "B3 (∥ a)", "relative_intensity": 0, "raman_active": true, "kinetic_energy": "F 90%"}, {"frequency_cm-1": 73, "symmetry": "A", "relative_intensity": null, "raman_active": true, "kinetic_energy": "F 58%, Sn 42%"}, {"frequency_cm-1": 86, "symmetry": "A", "relative_intensity": null, "raman_active": true, "kinetic_energy": "F 50%, Sn 50%"}, {"frequency_cm-1": 93, "symmetry": "B1 (∥ c)", "relative_intensity": 0, "raman_active": true, "kinetic_energy": "Sn 84%, F 16%"}, {"frequency_cm-1": 95, "symmetry": "A", "relative_intensity": null, "raman_active": true, "kinetic_energy": "F 62%, Sn 38%"}, {"frequency_cm-1": 95, "symmetry": "B3 (∥ a)", "relative_intensity": 3, "raman_active": true, "kinetic_energy": "Sn 80%, F 20%"}, {"frequency_cm-1": 98, "symmetry": "B2 (∥ b)", "relative_intensity": 4, "raman_active": true, "kinetic_energy": "Sn 75%, F 25%"}, {"frequency_cm-1": 120, "symmetry": "B2 (∥ b)", "relative_intensity": 18, "raman_active": true, "kinetic_energy": "Sn 55%, F 45%"}, {"frequency_cm-1": 124, "symmetry": "A", "relative_intensity": null, "raman_active": true, "kinetic_energy": "F 55%, Sn 45%", "motion": "stretches Sn–F"}, {"frequency_cm-1": 129, "symmetry": "B3 (∥ a)", "relative_intensity": 21, "raman_active": true, "kinetic_energy": "Sn 66%, F 34%"}, {"frequency_cm-1": 142, "symmetry": "B1 (∥ c)", "relative_intensity": 1, "raman_active": true, "kinetic_energy": "F 59%, Sn 41%"}, {"frequency_cm-1": 159, "symmetry": "A", "relative_intensity": null, "raman_active": true, "kinetic_energy": "F 63%, Sn 37%"}, {"frequency_cm-1": 165, "symmetry": "B2 (∥ b)", "relative_intensity": 25, "raman_active": true, "kinetic_energy": "F 96%"}, {"frequency_cm-1": 169, "symmetry": "B3 (∥ a)", "relative_intensity": 15, "raman_active": true, "kinetic_energy": "F 92%"}, {"frequency_cm-1": 179, "symmetry": "B2 (∥ b)", "relative_intensity": 0, "raman_active": true, "kinetic_energy": "F 59%, Sn 41%"}, {"frequency_cm-1": 184, "symmetry": "B3 (∥ a)", "relative_intensity": 7, "raman_active": true, "kinetic_energy": "F 80%, Sn 20%"}, {"frequency_cm-1": 192, "symmetry": "B1 (∥ c)", "relative_intensity": 53, "raman_active": true, "kinetic_energy": "F 90%", "motion": "stretches Sn–F"}, {"frequency_cm-1": 193, "symmetry": "B1 (∥ c)", "relative_intensity": 0, "raman_active": true, "kinetic_energy": "F 100%"}, {"frequency_cm-1": 212, "symmetry": "B3 (∥ a)", "relative_intensity": 24, "raman_active": true, "kinetic_energy": "F 83%, Sn 17%"}, {"frequency_cm-1": 213, "symmetry": "B1 (∥ c)", "relative_intensity": 0, "raman_active": true, "kinetic_energy": "F 94%"}, {"frequency_cm-1": 215, "symmetry": "B2 (∥ b)", "relative_intensity": 41, "raman_active": true, "kinetic_energy": "F 86%"}, {"frequency_cm-1": 217, "symmetry": "A", "relative_intensity": null, "raman_active": true, "kinetic_energy": "F 93%"}, {"frequency_cm-1": 341, "symmetry": "A", "relative_intensity": null, "raman_active": true, "kinetic_energy": "F 87%", "motion": "stretches Sn–F"}, {"frequency_cm-1": 350, "symmetry": "B1 (∥ c)", "relative_intensity": 100, "raman_active": true, "kinetic_energy": "F 89%", "motion": "stretches Sn–F"}, {"frequency_cm-1": 369, "symmetry": "B3 (∥ a)", "relative_intensity": 59, "raman_active": true, "kinetic_energy": "F 87%", "motion": "stretches Sn–F"}, {"frequency_cm-1": 369, "symmetry": "B2 (∥ b)", "relative_intensity": 59, "raman_active": true, "kinetic_energy": "F 88%", "motion": "stretches Sn–F"}, {"frequency_cm-1": 371, "symmetry": "A", "relative_intensity": null, "raman_active": true, "kinetic_energy": "F 89%", "motion": "stretches Sn–F"}, {"frequency_cm-1": 446, "symmetry": "B1 (∥ c)", "relative_intensity": 0, "raman_active": true, "kinetic_energy": "F 90%", "motion": "stretches Sn–F"}, {"frequency_cm-1": 446, "symmetry": "B2 (∥ b)", "relative_intensity": 28, "raman_active": true, "kinetic_energy": "F 89%", "motion": "stretches Sn–F"}, {"frequency_cm-1": 454, "symmetry": "B3 (∥ a)", "relative_intensity": 34, "raman_active": true, "kinetic_energy": "F 89%", "motion": "stretches Sn–F"}]}, "ground_state": {"method": "r²SCAN", "program": "dft", "energy_above_hull_meV_per_atom": 8, "magnetic_order": "none"}, "notes_on_the_results": {"notes": ["The Born charges, as means over directions and each element's atoms, are 2.98 for Sn and −1.49 for F. A line's dipole needn't follow from the mean Born charges, since their principal values run from −2.96 to −0.68 for F.", "The remaining notes are on the crystal's structure and ground state.", "The crystal lies 8 meV per atom above another structure of this formula, one from our own calculations in space group Pbcn."]}, "run_times": {"this_property": ["r²SCAN DFPT Γ-point phonons, permittivity and Born charges with their ground state (12 atoms, 48 k-points, further k-points of its own for the field's response): 34 s on 16 vCPUs (AMD EPYC)."]}}